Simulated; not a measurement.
{"material": "amorphous SiO₂/largely crystalline HfO₂ with an oxide layer of 50% Ca and 50% Zr", "family": "dipole layers between amorphous silica and largely crystalline hafnia", "design": {"dopant": "Zr", "codopant": "Ca", "share": 50}, "added_cations_1e14_per_cm2": {"Ca": 3.63, "Zr": 3.63}, "method": "Learned potentials made this structure. NEP89 quenched the two films, and PET-MAD relaxed them, and then, with every mass set to 25 u, melted the middle of the stack at 5000 K, held it at 3200 K for 4.5 ps, cooled it to 1400 K in 9 ps and then to 100 K, and relaxed it. r²SCAN at 500 eV (PAW, Γ point, dipole correction) then relaxed it for up to 12 steps, towards 0.12 eV/Å. Atoms tagged 0 stayed where the potentials put them, and those tagged 2 moved as one body. The undoped stacks' and crystalline oxides' values were calculated beforehand in the DFT code, with the same PAW files. A threshold shift is the vacuum step of a blank, which is the same stack with a layer of HfO₂, less this stack's.", "check_against_measurements": "This method missed its check: for six elements, differences between mean shifts were 0.32 V off, where 0.25 was allowed and predicting no change gives 0.44. That supports a large change's direction, and not its size. The other quantities are unchecked. No measured shift was compared for Ca. No measured shift was compared for Zr.", "limits": "There is no silicon channel, gate metal or fixed charge, and the layer was put at the interface by hand. The potentials have no explicit long-range electrostatics. PET-MAD's energies favour large dipoles more than r²SCAN's do, so it probably exaggerates differences between layers. The slab's free faces can set its gap. The melt's height is fixed by an assumed volume for each oxide, which the added thickness mostly repeats.", "note": "This is one small glass. Its step scatters from glass to glass by 0.6 to 1.2 V, depending on the layer, so only the mean of many is a prediction. A state's shares are as the DFT code divides it among the atoms, and another division would give other shares.", "zero_of_the_shifts": "The blank only adds HfO₂ to HfO₂, which should shift nothing, yet its vacuum step lies 0.26 ± 0.05 V from that of the stack with no layer, for an unknown cause. So the zero of these shifts is unsure by about that much, and those from the blank were mostly more negative than the measured ones.", "threshold_shift_of_all_cells_V": {"mean": -0.482, "standard_error": 0.075, "cells": 127, "mean_from_the_stack_with_no_layer": -0.213}, "r2SCAN": {"vacuum_step_hafnia_less_silica_eV": -1.858, "slab_gap_eV": 3.697, "highest_filled_state_shares": {"O": 0.93, "Si": 0.05, "Hf": 0.0, "Ca": 0.02, "Zr": 0.0}, "lowest_empty_state_shares": {"O": 0.4, "Si": 0.0, "Hf": 0.25, "Ca": 0.01, "Zr": 0.34}, "threshold_shift_V": 0.266, "largest_force_left_eV_per_angstrom": 0.075, "dopants": {"Ca": {"effective_coordination_number": 4.68, "oxygen_bond_angstrom": 2.329, "share_of_its_oxygens_on_Si": 0.29, "share_of_its_oxygens_on_Hf": 0.59}, "Zr": {"effective_coordination_number": 4.91, "oxygen_bond_angstrom": 2.059, "share_of_its_oxygens_on_Si": 0.17, "share_of_its_oxygens_on_Hf": 0.72}}, "Si_O_Si_bridges": 45, "oxygens_on_one_Si": 6, "O_O_bonds": 0}, "structure_from_the_learned_potentials": {"cell_angstrom": [10.5, 10.5, 29.0], "elements": "O O O Si O O Si O O Si Si Si O O Si Si O Si O Si O Si Si Si O O Si O Si O O O Si Si O O Si O O Si O O Si O O O O O O O O O O Si O Si Si O O Si O O O O O O O O Si O O O O O O O Hf Hf Hf Hf Hf Hf O Hf O Hf O O O O Hf O Hf O O O Hf O O Hf O O O O O O Hf Hf O O O O Hf Hf O O O O O O O O O O Hf O O O O O Hf Hf Hf Hf O Hf O Hf O O O O O Hf O O O Ca O Zr O Ca O Zr Zr O Ca O Zr O O Ca O O", "tags": "10010000100000111011110111110010001010000100001011110011000110000111010121122221211111121222112222112211111121212121211121222121221122221212122111111111111111111111", "positions_angstrom": [[1.234, 0.061, 13.048], [1.394, 6.51, 7.464], [8.62, 4.161, 5.207], [0.441, 6.385, 11.035], [8.257, 10.079, 8.746], [5.277, 7.773, 5.678], [3.845, 8.242, 6.246], [9.301, 0.424, 6.645], [5.458, 8.184, 10.211], [4.896, 7.31, 8.957], [1.675, 0.043, 8.832], [8.517, 4.153, 8.334], [9.757, 8.275, 7.378], [2.667, 0.768, 7.795], [8.515, 10.217, 10.338], [6.967, 2.396, 11.111], [5.627, 2.263, 12.025], [6.628, 7.547, 6.532], [4.19, 6.038, 9.708], [2.425, 0.169, 11.974], [4.03, 2.192, 9.928], [6.586, 7.923, 11.365], [4.367, 3.67, 6.249], [4.209, 8.192, 12.948], [7.803, 1.026, 11.062], [9.712, 5.452, 11.549], [8.174, 5.169, 11.158], [0.595, 7.394, 12.321], [2.022, 5.938, 6.081], [6.277, 7.185, 8.099], [10.011, 10.117, 10.761], [3.202, 4.806, 6.115], [3.911, 0.792, 6.784], [8.727, 9.536, 7.296], [6.51, 2.672, 9.568], [3.847, 7.892, 7.85], [0.241, 6.875, 13.898], [3.892, 2.138, 5.826], [4.679, 3.568, 7.839], [0.535, 7.675, 8.184], [0.061, 2.708, 6.375], [7.746, 3.701, 11.711], [7.195, 4.681, 5.877], [7.486, 8.92, 6.464], [1.434, 8.998, 8.428], [0.747, 5.16, 5.364], [8.436, 6.909, 17.96], [3.81, 9.864, 6.004], [0.058, 7.118, 9.648], [7.822, 8.936, 11.167], [5.837, 8.281, 12.748], [3.094, 1.65, 12.287], [7.202, 4.192, 7.415], [10.064, 4.243, 6.026], [7.154, 6.388, 11.499], [3.422, 5.667, 11.116], [5.148, 2.332, 8.767], [7.341, 6.294, 5.816], [0.371, 0.977, 8.631], [4.116, 2.6, 11.494], [2.189, 0.089, 10.366], [2.702, 7.331, 5.492], [9.688, 4.899, 7.477], [8.979, 2.593, 8.451], [5.714, 4.137, 5.399], [1.828, 5.591, 10.828], [3.87, 4.202, 11.663], [8.183, 5.06, 9.571], [9.943, 1.676, 7.499], [3.716, 6.8, 12.24], [5.21, 1.019, 7.78], [3.5, 9.475, 12.288], [9.995, 0.829, 23.793], [3.069, 9.662, 20.142], [0.619, 5.319, 14.041], [1.246, 3.222, 21.778], [2.999, 4.639, 22.259], [1.246, 1.977, 23.365], [8.252, 7.221, 23.369], [9.998, 5.608, 18.478], [6.498, 4.64, 22.258], [10.08, 0.285, 18.352], [4.675, 1.829, 17.875], [8.169, 8.194, 19.651], [4.81, 9.732, 18.264], [3.059, 0.465, 18.43], [6.418, 9.998, 16.302], [8.257, 8.471, 21.786], [8.319, 1.715, 17.725], [1.248, 5.75, 21.978], [9.999, 9.885, 22.272], [1.25, 8.471, 21.785], [1.264, 2.938, 19.637], [10.039, 4.344, 20.129], [10.002, 8.518, 23.748], [2.997, 8.52, 23.741], [8.247, 1.974, 23.363], [2.996, 3.272, 23.734], [6.241, 7.131, 16.424], [4.794, 3.134, 19.607], [9.996, 3.27, 23.739], [4.747, 0.501, 21.975], [6.514, 1.793, 19.693], [1.292, 7.7, 14.829], [6.541, 9.574, 20.084], [2.858, 5.238, 16.316], [4.622, 8.24, 19.674], [2.923, 5.679, 18.272], [4.749, 5.754, 21.97], [1.288, 1.532, 18.005], [6.495, 3.271, 23.729], [1.221, 4.338, 18.136], [2.996, 9.888, 22.268], [6.559, 0.322, 18.236], [3.002, 6.077, 23.787], [6.501, 4.282, 20.158], [8.25, 0.498, 21.979], [9.961, 1.818, 19.76], [3.041, 1.881, 19.883], [3.01, 4.368, 20.02], [2.997, 0.831, 23.79], [1.101, 6.971, 17.949], [1.245, 0.499, 21.98], [4.745, 3.227, 21.775], [6.497, 9.888, 22.267], [6.769, 4.2, 16.179], [6.499, 6.077, 23.786], [1.331, 9.571, 18.426], [8.253, 3.222, 21.777], [8.25, 5.75, 21.975], [6.632, 5.707, 17.755], [8.186, 2.935, 19.742], [4.746, 1.977, 23.359], [4.75, 7.224, 23.365], [9.998, 6.075, 23.791], [9.999, 4.637, 22.263], [4.06, 8.2, 14.55], [1.249, 7.222, 23.37], [4.802, 4.712, 18.148], [6.5, 8.519, 23.739], [3.784, 7.545, 17.676], [4.748, 8.476, 21.783], [6.495, 0.831, 23.788], [1.204, 8.134, 19.805], [2.937, 7.038, 19.957], [9.965, 7.064, 19.972], [8.262, 4.346, 18.294], [1.289, 1.014, 15.098], [6.301, 7.082, 19.365], [8.598, 3.371, 16.413], [2.942, 10.022, 16.404], [9.91, 9.356, 12.723], [8.279, 9.622, 18.187], [1.19, 4.248, 15.634], [4.887, 8.664, 16.275], [10.152, 2.626, 15.429], [8.256, 8.366, 16.08], [2.48, 2.816, 15.276], [1.541, 8.572, 16.535], [9.307, 7.552, 14.209], [10.415, 9.803, 16.368], [4.45, 3.52, 16.064], [9.961, 9.607, 20.096], [9.82, 4.994, 16.488]]}, "structure_after_r2SCAN": {"cell_angstrom": [10.5, 10.5, 29.0], "elements": "O O O Si O O Si O O Si Si Si O O Si Si O Si O Si O Si Si Si O O Si O Si O O O Si Si O O Si O O Si O O Si O O O O O O O O O O Si O Si Si O O Si O O O O O O O O Si O O O O O O O Hf Hf Hf Hf Hf Hf O Hf O Hf O O O O Hf O Hf O O O Hf O O Hf O O O O O O Hf Hf O O O O Hf Hf O O O O O O O O O O Hf O O O O O Hf Hf Hf Hf O Hf O Hf O O O O O Hf O O O Ca O Zr O Ca O Zr Zr O Ca O Zr O O Ca O O", "tags": "10010000100000111011110111110010001010000100001011110011000110000111010121122221211111121222112222112211111121212121211121222121221122221212122111111111111111111111", "positions_angstrom": [[1.279, 0.031, 13.036], [1.394, 6.51, 7.464], [8.62, 4.161, 5.207], [0.464, 6.373, 11.029], [8.257, 10.079, 8.746], [5.277, 7.773, 5.678], [3.845, 8.242, 6.246], [9.301, 0.424, 6.645], [5.464, 8.18, 10.214], [4.896, 7.31, 8.957], [1.675, 0.043, 8.832], [8.517, 4.153, 8.334], [9.757, 8.275, 7.378], [2.667, 0.768, 7.795], [8.531, 10.205, 10.335], [6.989, 2.386, 11.097], [5.652, 2.257, 12.018], [6.628, 7.547, 6.532], [4.206, 6.035, 9.716], [2.466, 0.145, 11.961], [4.04, 2.186, 9.931], [6.602, 7.91, 11.356], [4.367, 3.67, 6.249], [4.24, 8.172, 12.949], [7.827, 1.019, 11.056], [9.731, 5.444, 11.546], [8.192, 5.163, 11.155], [0.638, 7.39, 12.304], [2.022, 5.938, 6.081], [6.277, 7.185, 8.099], [10.029, 10.089, 10.748], [3.202, 4.806, 6.115], [3.911, 0.792, 6.784], [8.727, 9.536, 7.296], [6.516, 2.67, 9.563], [3.847, 7.892, 7.85], [0.314, 6.867, 13.885], [3.892, 2.138, 5.826], [4.679, 3.568, 7.839], [0.535, 7.675, 8.184], [0.061, 2.708, 6.375], [7.774, 3.688, 11.706], [7.195, 4.681, 5.877], [7.486, 8.92, 6.464], [1.434, 8.998, 8.428], [0.747, 5.16, 5.364], [8.544, 6.914, 17.928], [3.81, 9.864, 6.004], [0.074, 7.105, 9.647], [7.835, 8.926, 11.159], [5.863, 8.261, 12.746], [3.13, 1.626, 12.29], [7.202, 4.192, 7.415], [10.064, 4.243, 6.026], [7.17, 6.378, 11.5], [3.44, 5.654, 11.119], [5.148, 2.332, 8.767], [7.341, 6.294, 5.816], [0.371, 0.977, 8.631], [4.137, 2.588, 11.493], [2.21, 0.08, 10.36], [2.702, 7.331, 5.492], [9.688, 4.899, 7.477], [8.979, 2.593, 8.451], [5.714, 4.137, 5.399], [1.847, 5.57, 10.831], [3.891, 4.188, 11.663], [8.187, 5.059, 9.571], [9.943, 1.676, 7.499], [3.736, 6.775, 12.257], [5.21, 1.019, 7.78], [3.546, 9.456, 12.27], [10.104, 0.787, 23.759], [3.173, 9.637, 20.105], [0.715, 5.317, 14.013], [1.354, 3.181, 21.743], [3.107, 4.598, 22.224], [1.354, 1.935, 23.331], [8.36, 7.18, 23.334], [10.106, 5.608, 18.45], [6.606, 4.599, 22.224], [10.189, 0.281, 18.32], [4.786, 1.835, 17.85], [8.276, 8.188, 19.617], [4.925, 9.734, 18.238], [3.172, 0.462, 18.405], [6.51, 10.023, 16.264], [8.366, 8.429, 21.752], [8.419, 1.732, 17.701], [1.356, 5.708, 21.944], [10.107, 9.844, 22.237], [1.358, 8.43, 21.751], [1.373, 2.927, 19.6], [10.147, 4.323, 20.09], [10.11, 8.476, 23.714], [3.106, 8.478, 23.707], [8.356, 1.933, 23.329], [3.104, 3.23, 23.699], [6.344, 7.171, 16.411], [4.907, 3.125, 19.57], [10.105, 3.229, 23.704], [4.855, 0.46, 21.94], [6.619, 1.781, 19.668], [1.357, 7.699, 14.811], [6.656, 9.562, 20.055], [2.962, 5.252, 16.287], [4.725, 8.223, 19.637], [3.035, 5.676, 18.242], [4.857, 5.712, 21.936], [1.401, 1.534, 17.979], [6.603, 3.229, 23.695], [1.331, 4.34, 18.105], [3.104, 9.846, 22.233], [6.668, 0.326, 18.209], [3.11, 6.035, 23.752], [6.612, 4.263, 20.122], [8.358, 0.456, 21.945], [10.069, 1.801, 19.728], [3.153, 1.866, 19.858], [3.114, 4.348, 19.984], [3.105, 0.79, 23.755], [1.209, 6.975, 17.92], [1.353, 0.458, 21.946], [4.853, 3.186, 21.741], [6.605, 9.847, 22.233], [6.872, 4.238, 16.14], [6.607, 6.036, 23.752], [1.441, 9.573, 18.397], [8.361, 3.18, 21.743], [8.358, 5.709, 21.94], [6.744, 5.72, 17.707], [8.295, 2.926, 19.697], [4.854, 1.936, 23.325], [4.859, 7.182, 23.331], [10.106, 6.034, 23.757], [10.107, 4.596, 22.229], [4.098, 8.191, 14.553], [1.357, 7.181, 23.335], [4.915, 4.714, 18.116], [6.608, 8.478, 23.704], [3.886, 7.555, 17.659], [4.857, 8.434, 21.748], [6.603, 0.789, 23.753], [1.314, 8.124, 19.766], [3.043, 7.016, 19.934], [10.073, 7.051, 19.945], [8.369, 4.353, 18.255], [1.392, 1.032, 15.061], [6.41, 7.08, 19.338], [8.703, 3.395, 16.369], [3.048, 10.038, 16.38], [9.95, 9.348, 12.716], [8.387, 9.624, 18.152], [1.301, 4.257, 15.612], [4.986, 8.69, 16.246], [10.266, 2.639, 15.414], [8.368, 8.39, 16.053], [2.593, 2.825, 15.263], [1.654, 8.579, 16.504], [9.374, 7.525, 14.201], [10.524, 9.812, 16.34], [4.56, 3.537, 16.021], [10.07, 9.588, 20.057], [9.928, 5.01, 16.454]]}, "run_times": ["melt and quench of 2 cells with the learned potential PET-MAD, 64 runs (164 atoms): 1,963 to 5,732 s each on 4 vCPUs (AMD EPYC, Intel Xeon).", "r²SCAN relaxation, 127 runs (164 atoms): 104 to 916 s each on 16 vCPUs (AMD EPYC, Intel Xeon).", "HSE06 single point, 4 runs (164 atoms): 477 to 692 s each on 16 vCPUs (AMD EPYC, Intel Xeon)."]}